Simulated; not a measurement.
{"formula": "Dy2Ni2Al", "space_group": "Immm", "property": "surface energy and work function", "of": {"face": "(0 1 1)", "termination": "Dy, with Ni at 0.14 Å beneath it as cut"}, "method": {"name": "r²SCAN on a slab", "program": "our DFT code", "known_error": "In our r²SCAN tests, work functions were 0.2 eV too low on average and up to 0.7 (37 faces of 16 crystals), and five elements' mean surface energies within 21% of measurement; compounds' are untested."}, "notes": ["The slab has no spin, so any moment that Ni would take up at the face is left out.", "The surface stress is rough: in our test on one face of a metal, it went from 0.8 to 1.9 N/m with the mesh and the thickness.", "The slab is bare and stoichiometric. A learned potential (PET-OMat) chose its cut and starting positions, from which r²SCAN relaxed it. A reconstruction may have been missed, and no other thickness was tried.", "The remaining notes are on the crystal's structure and ground state.", "Dy is calculated as trivalent, with its 4f electrons held in the core, so their moment and levels are left out. Its PAW file is pslibrary's, regenerated with an added f projector that was set by agreement with VASP."], "caution": "The crystal's structure or ground state is in some doubt; see the notes after the results.", "structure": {"cell": {"a": 4.159, "b": 5.353, "c": 8.261}, "sites": [["Dy", "4i", 0, 0, 0.2978], ["Ni", "4g", 0, 0.2658, 0], ["Al", "2b", 0, 0.5, 0.5]], "relaxed_in": "r²SCAN", "starting_structure": "a calculated one from the Materials Project", "slab": {"atoms": 20, "thickness_A": 18.0, "surface_cell": {"a": 4.16, "b": 5.34, "gamma": 67.1}}}, "values": {"surface_energy_J_per_m2": 1.37, "work_function_eV": 2.92, "tensile_surface_stress_averaged_over_directions_N_per_m": 1.6, "outer_atoms_move_out_from_slab_middle_A": {"Dy": 0.05}}, "ground_state": {"method": "r²SCAN", "program": "our DFT code", "energy_above_hull_meV_per_atom": 0, "magnetic_order_without_4f_moments": "none"}, "notes_on_the_results": {"notes": ["The cut breaks 19.5 Dy–Ni (2.95 Å), 14.7 Dy–Dy (3.34 to 3.48 Å), 9.8 Dy–Al (3.15 Å) and 4.9 Ni–Ni (2.51 Å) bonds per nm², for the two new faces together.", "The remaining notes are on the crystal's structure and ground state.", "Learned potentials relaxed some other structures of this formula and put them higher, and DFT didn't calculate them, so one may still be lower."]}, "run_times": {"this_property": ["The learned potential PET-OMat, first guess at the structure, which DFT may not use (5 atoms): 7 s on 4 vCPUs (Intel Xeon).", "The learned potential PET-OMat, screening and relaxations of candidate slabs, 3 runs (at most 112 atoms): from 26 s (1 face) to 1.9 min (12 faces) on 16 vCPUs, summing to 2.8 min.", "Our DFT code, r²SCAN relaxation in a fixed cell, 5 runs (cell with vacuum): from 20 s (20 atoms, 81 k-points, 4 steps) to 67 s (40 atoms, 28 k-points, 5 steps) on 16 vCPUs (AMD EPYC), summing to 2.8 min.", "Our DFT code, r²SCAN single point, 6 runs: from 21 s (10 atoms, 1,188 k-points) to 49 s (40 atoms, 66 k-points, cell with vacuum) on 16 vCPUs (AMD EPYC), summing to 3.2 min.", "Our DFT code, r²SCAN single point, 3 runs (5 atoms): from 45 s (2,178 k-points) to 91 s (2,535 k-points) on 4 vCPUs (Intel Xeon), summing to 3.7 min.", "Together these used 2.6 vCPU-hours.", "These runs were for 5 cuts of its faces together."]}}